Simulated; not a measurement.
{"formula": "B4C", "space_group": "R-3m", "property": "a first look at the mean thermal expansion and, from orthorhombic up, each axis's", "method": {"name": "quasi-harmonic phonons in a learned potential, starting from the crystal as relaxed in r²SCAN", "program": "the learned potential PET-OMAD", "settings": {"potential": "PET-OMAD"}, "run_in": "PET-OMAD", "by_quantity": ["bulk modulus: PET-OMAD, Reuss's bound at 300 K, on a structure that the potential relaxed and DFT didn't", "Grüneisen parameter: PET-OMAD, quasi-harmonic to first order, on a structure that the potential relaxed and DFT didn't, at 300 K", "heat capacity: PET-OMAD, quasi-harmonic to first order, at constant pressure, on a structure that the potential relaxed and DFT didn't, at 300 K", "linear thermal expansion: PET-OMAD, quasi-harmonic to first order, on a structure that the potential relaxed and DFT didn't, at 300 K; a mean over directions", "mean linear thermal expansion: PET-OMAD, quasi-harmonic to first order, on a structure that the potential relaxed and DFT didn't; a mean over directions"], "in_general": "The potential, not DFT, relaxes the crystal, whose phonons are calculated with it pulled and pushed. Grüneisen's relation gives the expansion, at the volume of 0 K. A potential's phonons can change erratically with strain. Which axis expands most is often wrong. The potential gives the forces and stresses. Our own scripts relax the crystal and take its compliance and force constants by finite differences, phonopy interpolates those, and the scripts sum over the modes.", "caveats": ["In our test PET-OMAD ranked the axes rightly for only 11 of 22 crystals. It leaves out electrons, spins, defects, melting and other changes of phase, and any anharmonicity beyond the modes' shift with strain.", "This first-order formula was chosen here over the full quasi-harmonic one because it matched measured expansions better, and this crystal may have been among those compared.", "This is the ideal B₁₂(CCC) structure that was first published. Real boron carbide has mostly B₁₁C icosahedra and C–B–C chains, and a model of that is calculated apart."]}, "caution": "Some of these results are doubtful; see the notes after them.", "values": {"mean_linear_thermal_expansion_at_300_K_by_a_learned_potential_in_10⁻⁶/K": 3.0, "mean_linear_thermal_expansion_from_300_to_1000_K_by_a_learned_potential_in_10⁻⁶/K": 6.0, "mean_Grüneisen_parameter_at_300_K_by_a_learned_potential": 0.77, "thermal_pressure_coefficient_at_300_K_by_a_learned_potential_in_MPa/K": 1.87, "Reuss_bulk_modulus_at_300_K_by_a_learned_potential_in_GPa": "206.1 (and 212.1 at 0 K without vibrations)", "heat_capacity_at_constant_pressure_at_300_K_by_a_learned_potential_in_J/(K·mol_of_atoms)": 10.9, "thermal_expansion_along_a_at_300_K_by_a_learned_potential_in_10⁻⁶/K": 2.5, "thermal_expansion_along_b_at_300_K_by_a_learned_potential_in_10⁻⁶/K": 2.5, "thermal_expansion_along_c_at_300_K_by_a_learned_potential_in_10⁻⁶/K": 4.0}, "structure": {"cell": {"a": 5.632, "c": 12.076}, "sites": [["B", "18h", 0.1079, 0.8921, 0.3861], ["B", "18h", 0.166, 0.834, 0.1404], ["C", "3a", 0, 0, 0], ["C", "6c", 0, 0, 0.1098]], "relaxed_in": "r²SCAN", "starting_structure": "a calculated one from the Materials Project"}, "notes_on_the_results": {"notes": ["Thermal expansion, quasi-harmonic to first order, in the learned potential PET-OMAD, which learned PBEsol. The potential itself relaxed the crystal, to 7.33 Å³ per atom, and every value here is for that structure, which DFT didn't relax. The phonons are on a dense mesh, with the crystal pulled and pushed a little. The axes are those of its cell in R-3m, with a = 5.62 and c = 12.06 Å. The values along them are very unsure: the length of our pulls alone can part two equivalent directions by 10 × 10⁻⁶/K, as it did when hcp Zr was treated as orthorhombic. In our test PET-OMAD ranked the axes rightly for only 11 of 22 crystals. It leaves out electrons, spins, defects, melting and other changes of phase, and any anharmonicity beyond the modes' shift with strain.", "At 300 K the mean linear coefficient is 3.0 × 10⁻⁶/K: 2.5 across c and 4.0 along c. The mean coefficient is 0.1 at 100 K, 1.3 at 200 K, 4.5 at 400 K, 5.5 at 500 K, 6.6 at 700 K, 7.4 at 1000 K and 7.7 at 1300 K, and averages 6.0 from 300 to 1000 K. The modes and the stiffness are kept as at 0 K, so a real crystal's coefficient usually rises further when hot.", "At 300 K the coefficient is the mean Grüneisen parameter, 0.77, times the heat capacity, 2.43 J/(K cm³), over three times the bulk modulus, 206.4 GPa by Reuss's bound, all at the volume that zero-point motion gives at 0 K. The first two multiply to the thermal pressure coefficient, by which the pressure rises at fixed volume: 1.87 MPa/K.", "The lowest third of the modes, at 454 cm⁻¹ on average and with 75% of their kinetic energy on B, have a Grüneisen parameter of 0.50, and add 1.0 × 10⁻⁶/K to the mean coefficient. For the middle third (715 cm⁻¹, 87% on B) those are 0.93 and 1.1, and for the highest (990 cm⁻¹, 79% on B) 1.29 and 0.9.", "If the cell were held, the thermal pressure would grow by 1.68 across c and 2.23 along c, in MPa/K. The compliances that turn that into strain, at the volume of 0 K, are S₁₁ + S₁₂ = 1.82, S₁₃ = −0.23 and S₃₃ = 2.15 per TPa.", "Zero-point motion changes the static crystal's volume by +1.40%, and warming to 300 K by a further +0.08%. That takes the bulk modulus from the static crystal's 212.1 GPa to 206.1. The heat capacity at 300 K is 10.9 J/(K·mol of atoms) at constant volume, and 10.9 at constant pressure."], "on_the_method": {"caveats": ["The phonons are on a dense mesh, with the crystal pulled and pushed a little. The axes are those of its cell in R-3m, with a = 5.62 and c = 12.06 Å. The values along them are very unsure: the length of our pulls alone can part two equivalent directions by 10 × 10⁻⁶/K, as it did when hcp Zr was treated as orthorhombic."]}}, "run_times": {"this_calculation": ["The learned potential PET-OMAD, relaxation (15 atoms): 13 s on 4 vCPUs (AMD EPYC).", "The learned potential PET-OMAD, relaxation, and quasi-harmonic phonons in supercells (15-atom unit cell): 2.6 min on 4 vCPUs (AMD EPYC).", "Together these used 11 vCPU-minutes."]}}